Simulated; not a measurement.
{"formula": "CuHgSCl", "space_group": "Pbam", "property": "refractive index and optical absorption", "method": {"name": "r²SCAN+rVV10 by independent particles, moved to HSE06's gap, without excitons, local fields, phonons or spin–orbit coupling", "program": "dft", "known_error": "In our tests on 54 crystals with direct gaps over 1.2 eV, it missed the refractive index measured below the gap by 3% on average, while Abbe numbers were about a quarter too high, and absorption near the edge was often only half the measured."}, "notes": ["The onsets share the error of HSE06's gap. In our tests on 80 compounds of Cu or Ag, HSE06 missed the measured gap by 0.35 eV on average, and was usually too narrow.", "The remaining notes are on the crystal's structure and ground state.", "r²SCAN binds monovalent Cu in halides too weakly against divalent Cu and the metal, by 0.3 to 0.5 eV for each Cu atom in our tests against measurement. So it makes the real CuCl, CuBr and CuI unstable, and halides with less Cu too stable.", "r²SCAN+rVV10 puts Cu's and Ag's filled d levels too high, so such a compound's gap is typically 0.6 to 1.1 eV too narrow, and can close."], "caution": "Some of these results are doubtful; see the notes after them.", "values": {"refractive_index_at_long_wavelengths": 2.42, "electronic_permittivity": 5.88, "refractive_index_at_589_nm": 2.69, "refractive_index_at_589_nm_by_polarisation": {"along a": 2.94, "along b": 2.7, "along c": 2.4}, "birefringence_at_long_wavelengths": 0.271, "birefringence_at_589_nm": 0.539, "abbe_number": null, "onset_of_direct_absorption_at_1_per_μm_eV": 2.14, "onset_above_band_gap_eV": 0.36, "onset_of_direct_absorption_at_10_per_μm_eV": 2.92, "direct_absorption_at_589_nm_per_μm": 0.64, "efficiency_of_an_ideal_solar_cell_0.5_μm_thick_by_direct_absorption_percent": 18.1}, "structure": {"cell": {"a": 9.847, "b": 17.855, "c": 3.989}, "sites": [["Cu", "4g", 0.0664, 0.0668, 0], ["Cu", "4g", 0.0959, 0.625, 0], ["Hg", "4h", 0.0249, 0.2327, 0.5], ["Hg", "4h", 0.2445, 0.3909, 0.5], ["S", "4h", 0.0065, 0.366, 0.5], ["S", "4h", 0.0114, 0.9001, 0.5], ["Cl", "4g", 0.2245, 0.5148, 0], ["Cl", "4g", 0.2526, 0.23, 0]], "relaxed_in": "r²SCAN+rVV10", "starting_structure": "a measured one from the Crystallography Open Database"}, "ground_state": {"method": "r²SCAN+rVV10", "program": "dft", "energy_above_hull_meV_per_atom": 6, "magnetic_order": "none"}, "notes_on_the_results": {"notes": ["Every transition is moved up by 1.04 eV, which makes the least direct gap 1.82 eV, as in HSE06. The band gap in HSE06 is 1.77 eV, and without phonons nothing is absorbed between the two.", "The transition across r²SCAN+rVV10's least direct gap, at Γ, is weak: its Kane energy 2|p|²/m is 0.14 eV, as a mean over polarisations (0.00 along a, 0.00 along b and 0.41 along c). That is summed over the 2 transitions within about 0.03 eV of the lowest. The first transition at that point whose mean Kane energy is 1 eV or more lies 1.05 eV higher.", "Direct absorption that is under 1 per μm, but can still matter in a thick piece, begins at the least direct gap of 1.82 eV.", "Some polarisation reaches 1 per μm at 1.89 eV, and at 2.34 eV all of them do, a spread of 0.46 eV. By axis, it is first reached at 2.12 eV along a, 2.34 eV along b and 1.89 eV along c.", "Up to 9 eV, the mean ε₂, smoothed by 0.1 eV, has peaks of 4.9 at 3.6 eV and 6.7 at 6.6 eV.", "Light of 589 nm lies above the direct gap, so the index there is the real part of a complex one, which we haven't tested and which can change fast with the wavelength. The mean index rises by 0.1712 from 656 to 486 nm, for an Abbe number of 9.9, which doesn't count, since the crystal absorbs at or near those wavelengths.", "Sunlight (AM1.5G) offers 20.4 mA/cm² above the band gap of 1.77 eV, of which a film 500 nm thick on a mirror, with no reflection at its front, absorbs 13.4. With only the radiative loss of a perfect absorber with that gap, a film's efficiency would be 18.1%. That is as uncertain as the absorption near the edge.", "The shift exceeds the gap that it corrects, so the strength of the absorption near the edge is uncertain. If p, d or f levels of Hg form a band edge, spin–orbit coupling mixes them, which can brighten a weak or forbidden transition, though not one that parity forbids, and can shrink the spread between polarisations.", "The remaining notes are on the crystal's structure and ground state.", "The crystal's strongest bonds, judged by their lengths, formed layers before its relaxation, and now form a three-dimensional network."]}, "run_times": {"this_property": ["HSE06 single point with band energies (32 atoms, 18 k-points, bands at 3 k-points): 35 s on 32 vCPUs (AMD EPYC).", "r²SCAN+rVV10 single point with independent-particle optics (32 atoms, 48 k-points, 24-point k-mesh for the optics, 339 bands, k·p interpolation between the k-points): 1.8 min on 16 vCPUs (Intel Xeon).", "r²SCAN+rVV10 single point with independent-particle optics (32 atoms, 48 k-points, 1 k-point for the optics, 46 empty bands): 58 s on 16 vCPUs (Intel Xeon).", "Together these used 62 vCPU-minutes."]}}